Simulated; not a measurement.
{"material": "amorphous Ba₃₀Si₃₀Zr₂₂La₁₈ oxide", "nominal_atomic_percent": {"Ba": 11.49, "La": 6.9, "O": 61.69, "Si": 11.49, "Zr": 8.43}, "how_its_cells_were_made": "The learned potential PET-MAD-S 1.6 cooled 6 melts of about 100 atoms (starting temperature 4100 to 4300 K) at 90 to 96 K/ps, with its pressure corrected to DFT's, to 45% of their starting temperature, and then to 300 K in a few ps. VASP, in r²SCAN+rVV10 without spin, then relaxed each glass's atoms and volume at 0 K. Springs kept the hot anions from pairing. So fast a quench leaves more disorder than a real glass has, and the composition may really crystallise or unmix.", "cell": "Number 2 of 6. One cell's values scatter about the glass's.", "atoms_in_the_cell": {"Ba": 12, "La": 8, "O": 64, "Si": 12, "Zr": 8}, "structure": {"method": "A learned potential's quench, last relaxed in r²SCAN+rVV10 by our DFT code.", "cubic_cell_side_angstrom": 11.939, "positions_angstrom": {"Ba": [[8.68, 10.12, 11.43], [9.71, 5.11, 1.57], [4.53, 11.32, 11.08], [2.75, 11.37, 4.26], [0.04, 9.33, 5.4], [5.95, 6.71, 0.74], [0.2, 11.79, 1.21], [5.39, 9.75, 7.68], [10.37, 2.62, 10.31], [3.33, 2.29, 1.37], [9.02, 3.24, 5.97], [4.98, 3.82, 9.53]], "La": [[6.04, 0.6, 4.86], [2.84, 3.07, 4.95], [8.87, 10.54, 6.72], [9.86, 6.48, 9.37], [6.66, 6.37, 6.66], [1.13, 4.38, 8.08], [3.11, 6.83, 5.83], [0.92, 5.67, 11.45]], "O": [[8.3, 11.04, 8.96], [2.38, 4.59, 1.09], [10.54, 5.03, 11.13], [0.86, 9.27, 9.42], [1.92, 1.29, 6.5], [3.3, 6.07, 10.71], [7.6, 2.54, 9.9], [0.23, 5.96, 9.14], [1.05, 3.32, 10.54], [5.25, 0.41, 8.87], [3.32, 7.0, 1.85], [7.52, 9.95, 2.84], [2.09, 8.93, 7.0], [6.14, 8.93, 10.56], [1.0, 8.4, 0.01], [4.62, 4.78, 5.76], [9.18, 5.82, 6.88], [10.99, 11.48, 6.85], [9.5, 11.32, 1.9], [7.12, 4.22, 0.98], [7.69, 6.74, 10.63], [2.91, 10.87, 8.67], [1.41, 1.85, 3.39], [11.0, 2.93, 7.74], [7.44, 8.0, 8.31], [8.63, 3.3, 3.27], [10.07, 8.32, 6.86], [11.68, 3.98, 3.51], [7.57, 0.81, 6.96], [1.53, 7.61, 4.12], [6.61, 4.07, 7.35], [10.83, 6.67, 4.9], [8.19, 7.07, 2.21], [2.93, 2.26, 9.11], [0.6, 1.14, 9.13], [9.8, 10.01, 4.35], [6.8, 10.07, 5.37], [5.01, 7.76, 6.35], [4.73, 4.69, 2.3], [5.06, 2.31, 11.53], [6.41, 2.98, 4.95], [2.12, 0.94, 11.39], [4.56, 2.4, 6.78], [11.32, 10.52, 11.27], [11.39, 1.96, 5.19], [9.04, 1.94, 0.47], [5.39, 6.7, 9.25], [5.0, 10.45, 3.5], [0.26, 6.5, 2.04], [1.28, 5.07, 5.85], [6.94, 0.24, 11.17], [8.34, 7.48, 5.02], [6.16, 7.96, 3.68], [3.36, 8.39, 9.25], [4.12, 1.6, 3.85], [3.16, 5.91, 8.1], [1.33, 9.95, 2.59], [10.91, 1.69, 2.56], [8.37, 0.24, 4.02], [4.32, 11.61, 6.24], [2.55, 5.15, 3.64], [7.04, 5.51, 4.03], [6.75, 1.8, 2.12], [10.66, 8.15, 10.6]], "Si": [[9.67, 7.06, 5.95], [8.87, 10.76, 3.3], [6.72, 7.67, 9.73], [6.29, 9.59, 3.89], [11.83, 2.36, 3.69], [3.25, 5.38, 2.19], [1.69, 1.86, 10.13], [5.58, 3.55, 6.23], [3.71, 6.79, 9.35], [7.53, 7.01, 3.65], [0.0, 9.12, 10.82], [2.21, 9.38, 8.54]], "Zr": [[3.53, 0.71, 7.71], [0.49, 5.77, 4.05], [6.99, 2.15, 11.88], [7.23, 0.75, 8.96], [1.55, 8.08, 2.04], [11.89, 1.22, 7.13], [6.63, 3.77, 2.86], [8.89, 1.49, 2.39]]}}, "density": {"method": "The volume that VASP's r²SCAN+rVV10 gave after the learned potential's quench.", "known_error": "It was 4% from the measured density (root mean square) in 45 oxide glasses and dense films.", "g_per_cm3": 4.73}, "thermal_conductivity": {"method": "Calculated by the harmonic theory of Allen and Feldman, in r²SCAN+rVV10 without spin, by our plane-wave PAW DFT code. That relaxed the cell's atoms again at its volume, to 0.003 eV/Å, and found its force constants by perturbation theory, at 500 eV and Γ. They were interpolated to 4×4×4 wavevectors, with the long-ranged forces of the Born charges. A mode's diffusivity sums its couplings to the others by the heat flux, and we gave that sum's delta function a Gaussian's standard deviation of 0.95 meV, which is four spacings of the lower half of the modes. The modes have Bose–Einstein statistics, and the structure is frozen at every temperature. Anharmonicity, the long free paths of sound waves, any electrons' heat and a film's interfaces are left out.", "known_error": "It usually reads low, and it failed its check on films. For about 55 bulk oxide glasses at room temperature, it gave a median 0.8 of the measured value, and 0.65 to 1.1 for eight in ten. About a quarter of those were measured as diffusivities, which we multiplied by our own heat capacities. For 19 oxide and nitride films the median was 0.8 too, but that range was 0.5 to 1.6, and it predicted the changes between one laboratory's films no better than assuming none. In–Zn and In–Ga–Zn oxides read 0.45 to 0.75, and no oxide of Hf or Zr could be checked. Other temperatures are nearly unchecked, and the cold values can be much lower still, as Si₃N₄'s was at 100 K.", "at_300_k_w_per_m_k": 0.53, "along_x_y_and_z_at_300_k_w_per_m_k": [0.577, 0.505, 0.509], "by_temperature_w_per_m_k": {"100 K": 0.315, "150 K": 0.401, "200 K": 0.46, "250 K": 0.501, "300 K": 0.53, "400 K": 0.568, "500 K": 0.589, "600 K": 0.602}}, "dielectric_response": {"method": "Perturbation theory in r²SCAN+rVV10 by our DFT code, on a shifted 2×2×2 mesh, with the ions' part from the harmonic modes at Γ. One soft mode can dominate that part in a cell.", "known_error": "These weren't themselves checked against measurements. In 356 oxide cells both constants were a median 2% above those of a method in VASP, whose static constant erred by about 25% against measured oxides. That one was 1.6 to 1.8 times too high for five of nine films with much La or Zr, and only 0.4 to 0.6 of the four highest measured constants, those of Nb₂O₅, SrTa₂O₆, LaLuO₃ and a bismuth borate.", "electronic_dielectric_constant": 3.31, "static_dielectric_constant": 15.4, "mean_born_charges_e": {"Ba": 2.69, "La": 3.97, "O": -2.17, "Si": 3.2, "Zr": 4.57}}, "run_times": ["r²SCAN+rVV10 relaxation, perturbation theory with a field and Allen–Feldman sums in our DFT code (104 atoms): 682 s on 16 vCPUs (AMD EPYC)."]}